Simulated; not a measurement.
{"series": "The resistance of grain boundaries in Pd (fcc): the misorientation of the (113) twin, on other planes through [1-10]", "what_changes": "the plane's inclination to (113). A member keeps its usual name, which may be another description of the same boundary.", "about": "These values are gathered from the members' own records, and the series may have further members that aren't given here. A pair of members is compared in the methods that have both. The methods disagree on it if two put it in opposite orders, each by more than any stated margin, and it's otherwise too close to tell if one is within that margin. Signs are counted likewise. A percentage is null where the mean size is within the margin. Agreement between methods doesn't show that they're right.", "quantities": [{"quantity": "the specific resistance at 300 K, in fΩ m²", "methods_and_checks": ["The resistance leaves out the perfect crystals' ballistic one. This method missed its lab check. As a share of what measured polycrystals show for each boundary crossed, which is itself uncertain by up to twofold, the median resistance of clean coincidence boundaries was about 90% in Al, 20% in Cu and 20% in Ni. Against less certain measurements it was about 50% in Au and 80% in Mo. Aluminium's coherent twin resisted 9 times as much as in its one measurement, in each of two programs. Earlier studies by this method missed too, as real boundaries in bulk metals resisted more than the calculated ones."], "members": [{"member": "Σ11 (113)[1-10] symmetric tilt boundary, at 0.0°"}, {"member": "Σ11 (441)/(-2-25)[1-10] asymmetric tilt boundary, at 54.7°"}, {"member": "Σ11 (77-1)/(-5-57)[1-10] asymmetric tilt boundary, at 70.5°"}, {"member": "Σ11 (332)[1-10] symmetric tilt boundary, at 90.0°"}]}]}